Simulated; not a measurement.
{"material": "amorphous Sb₄₂Ge₂₂Se₃₆", "nominal_atomic_percent": {"Ge": 22.0, "Sb": 42.0, "Se": 36.0}, "how_its_cells_were_made": "A learned potential (a NEP) cooled 6 melts of about 100 atoms (starting temperature 1200 K) at 0.7 K/ps, under 0.3 GPa, and another, PET-MAD, annealed them. VASP, in r²SCAN+rVV10 without spin, then relaxed each glass's atoms and volume at 0 K. The melts were cooled under a load, which was chosen to bring six trial glasses near their measured densities. So fast a quench leaves more disorder than a real glass has, and the composition may really crystallise or unmix.", "cell": "Number 2 of 6. One cell's values scatter about the glass's.", "atoms_in_the_cell": {"Ge": 22, "Sb": 42, "Se": 36}, "structure": {"method": "A learned potential's quench, last relaxed in r²SCAN+rVV10 by our DFT code.", "cubic_cell_side_angstrom": 14.261, "positions_angstrom": {"Ge": [[6.76, 7.5, 11.74], [8.11, 12.72, 5.97], [2.56, 3.26, 0.37], [13.48, 11.0, 9.5], [0.58, 9.11, 4.6], [0.37, 12.49, 3.22], [1.91, 4.42, 11.1], [0.05, 1.58, 5.94], [4.68, 11.52, 0.72], [1.17, 1.97, 2.05], [1.15, 0.41, 4.05], [10.96, 6.08, 4.17], [5.89, 8.19, 0.83], [11.25, 8.52, 3.62], [11.42, 9.49, 9.32], [11.6, 10.41, 5.14], [6.5, 4.9, 1.52], [4.81, 4.7, 5.41], [7.72, 1.82, 0.99], [13.31, 3.46, 4.71], [3.02, 7.49, 6.71], [5.77, 3.91, 11.83]], "Sb": [[7.86, 5.25, 12.67], [10.02, 9.28, 1.37], [12.05, 11.39, 1.04], [1.56, 9.56, 0.5], [12.01, 12.59, 3.64], [2.25, 5.92, 0.94], [11.74, 4.59, 8.12], [7.28, 2.09, 10.51], [2.23, 2.11, 7.4], [2.66, 11.88, 11.03], [10.27, 5.31, 1.55], [9.95, 3.01, 6.35], [14.13, 9.03, 12.5], [9.92, 11.01, 7.13], [10.95, 12.72, 11.23], [12.38, 0.35, 7.35], [4.29, 0.25, 12.58], [5.44, 11.64, 10.21], [12.69, 4.26, 12.24], [4.24, 7.71, 10.82], [1.61, 2.18, 12.46], [13.25, 1.28, 9.94], [5.1, 13.5, 8.09], [11.0, 6.66, 12.2], [0.29, 3.68, 8.95], [5.19, 2.59, 14.09], [7.26, 12.23, 0.73], [4.6, 1.4, 9.93], [6.7, 0.03, 2.72], [9.02, 5.43, 9.96], [3.64, 10.1, 13.02], [9.79, 1.66, 13.51], [0.89, 12.47, 0.59], [0.68, 6.16, 12.77], [1.39, 9.48, 10.03], [4.31, 1.96, 3.9], [0.14, 12.51, 7.47], [5.41, 9.22, 8.62], [7.05, 9.39, 4.57], [4.14, 5.0, 9.78], [10.15, 13.11, 13.93], [11.92, 3.08, 0.57]], "Se": [[1.75, 6.42, 8.31], [9.16, 5.44, 5.63], [6.02, 2.68, 5.75], [6.94, 13.75, 12.84], [8.73, 0.09, 4.28], [12.96, 5.66, 5.57], [8.69, 10.86, 3.19], [1.65, 13.99, 8.97], [4.64, 5.22, 3.09], [3.28, 9.81, 7.22], [13.38, 9.34, 6.47], [3.28, 13.32, 1.46], [11.98, 7.29, 0.29], [13.68, 0.8, 0.82], [3.26, 14.23, 5.14], [7.09, 9.32, 13.32], [1.93, 11.02, 4.27], [7.66, 7.08, 2.02], [13.52, 8.49, 2.73], [2.12, 7.32, 4.53], [13.5, 12.26, 11.59], [7.66, 14.0, 7.97], [7.38, 3.92, 8.6], [11.24, 2.48, 4.13], [12.56, 7.39, 10.24], [11.0, 2.76, 10.1], [10.19, 10.26, 11.31], [8.66, 8.84, 6.57], [8.22, 3.53, 2.65], [4.52, 6.53, 13.95], [0.11, 4.05, 2.65], [5.32, 6.63, 6.71], [8.16, 7.9, 9.83], [2.54, 3.89, 5.33], [4.68, 9.62, 2.3], [6.03, 11.63, 5.49]]}}, "density": {"method": "The volume that VASP's r²SCAN+rVV10 gave after the learned potential's quench.", "known_error": "It was about 4% under the measured density in 32 chalcogenide glasses and films.", "g_per_cm3": 5.47}, "thermal_conductivity": {"method": "Calculated by the harmonic theory of Allen and Feldman, in r²SCAN+rVV10 without spin, by our plane-wave PAW DFT code. That relaxed the cell's atoms again at its volume, to 0.003 eV/Å, and found its force constants by perturbation theory, at 300 eV and Γ. They were interpolated to 4×4×4 wavevectors. The long-ranged forces of the Born charges are left out in this cell, where the filled and empty levels at that k-point, which may be a defect's, lie within 0.5 eV, and the levels there are smeared by 0.05 eV. A mode's diffusivity sums its couplings to the others by the heat flux, and we gave that sum's delta function a Gaussian's standard deviation of 0.36 meV, which is four spacings of the lower half of the modes. The modes have Bose–Einstein statistics, and the structure is frozen at every temperature. Anharmonicity, the long free paths of sound waves, any electrons' heat and a film's interfaces are left out.", "known_error": "It usually reads low, and it failed its check on changes. For about 35 chalcogenide glasses and films at room temperature, it gave a median of about 0.75 of the measured value, and 0.6 to 1.15 for eight in ten. Most bulk selenides read about 0.7, as did Ge₂Sb₂Te₅, the best-measured film, while one laboratory's films and two Te-rich glasses mostly read high. It followed the changes among bulk Ge–Ga–Se glasses, but among like tellurides it did worse than assuming none. Other temperatures are unchecked, and many such glasses soften or crystallise below 600 K.", "at_300_k_w_per_m_k": 0.17, "along_x_y_and_z_at_300_k_w_per_m_k": [0.161, 0.183, 0.166], "by_temperature_w_per_m_k": {"100 K": 0.157, "150 K": 0.165, "200 K": 0.168, "250 K": 0.169, "300 K": 0.17, "400 K": 0.171, "500 K": 0.171, "600 K": 0.171}}, "run_times": ["r²SCAN+rVV10 relaxation, perturbation theory and Allen–Feldman sums in our DFT code (100 atoms): 1,049 s on 16 vCPUs (AMD EPYC)."]}